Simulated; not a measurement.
{"formula": "DyCuW2O8", "space_group": "P-1", "property": "effective masses", "method": {"name": "r²SCAN without spin–orbit coupling or phonons, as the bare bands' conductivity masses, averaged over each edge's carriers at 300 K", "program": "Our DFT code and BoltzTraP2 26.3.1"}, "notes": ["A carrier's mass is the harmonic mean over directions.", "The distance to the next band is the least at one k-point, among the states within 0.1 eV of the edge.", "Spin–orbit coupling on its heavy atoms can change the masses markedly.", "Real 4f levels, which are left out, can lie within the gap, and then take the place of a band edge.", "Coordinates of k are in the reciprocal axes of the conventional cell.", "The remaining notes are on the crystal's structure and ground state.", "Dy is calculated as trivalent, with its 4f electrons held in the core, so their moment and levels are left out. Its PAW file is pslibrary's, regenerated with an added f projector that was set by agreement with VASP.", "r²SCAN binds monovalent Cu in oxides too weakly against divalent Cu and the metal, by about 0.1 eV for each Cu atom in our test against measurement. So it makes Cu₂O unstable against CuO and Cu, though the real one is stable.", "r²SCAN puts Cu's and Ag's filled d levels too high, so such a compound's gap is typically 0.8 to 1.5 eV too narrow, and can close.", "The ground state's values with spin–orbit coupling are our DFT code's without it, plus the changes that VASP finds in r²SCAN, since our DFT code can't add it with our PAW files that hold 4f electrons in the core."], "caution": "Some of these results are doubtful; see the notes after them.", "structure": {"cell": {"a": 5, "b": 6.012, "c": 6.029, "alpha": 109.62, "beta": 91.91, "gamma": 113.22}, "sites": [["Dy", "1a", 0, 0, 0], ["Cu", "1f", 0.5, 0, 0.5], ["W", "2i", 0.2436, 0.4797, 0.6715], ["O", "2i", 0.0061, 0.2544, 0.7868], ["O", "2i", 0.0327, 0.6936, 0.6687], ["O", "2i", 0.4563, 0.2954, 0.5238], ["O", "2i", 0.4907, 0.2661, 0.0711]], "relaxed_in": "r²SCAN", "starting_structure": "a calculated one from the Materials Project"}, "values": {"electron_mass_mₑ": 1.7, "electron_masses_by_direction_mₑ": {"at 18° from [011]": 1.1, "at 18° from c": 1.5, "at 6° from the normal to the bc plane": 6.2}, "electron_density_of_states_mass_mₑ": 3.0, "effective_density_of_conduction_states_at_300_K_per_cm3": 1.3e+20, "conduction_bottom_at": "near k = (0.14, −0.5, 0.52)", "distance_to_the_next_conduction_band_eV": 0.5, "hole_mass_mₑ": 3.8, "hole_masses_by_direction_mₑ": {"at 14° from b": 2.4, "at 6° from the normal to the bc plane": 3.7, "at 7° from c": 9.1}, "hole_density_of_states_mass_mₑ": 3.5, "effective_density_of_valence_states_at_300_K_per_cm3": 1.7e+20, "valence_top_at": "zone-boundary point k = (0.5, −0.5, 0)", "distance_to_the_next_valence_band_eV": 0.59}, "ground_state": {"method": "r²SCAN", "program": "our DFT code", "energy_above_hull_meV_per_atom": 27, "magnetic_order_without_4f_moments": "none"}, "notes_on_the_results": {"notes": ["The gap of these bands, 1.32 eV, is well under HSE06's with spin–orbit coupling, 2.33, so their edges may be other states than the real ones, or have other shapes."], "on_the_method": {"known_error": "We have no test on bands as narrow as its holes', whose masses depend strongly on the functional, and whose real carriers often hop as small polarons."}}, "run_times": {"this_property": ["Our DFT code, r²SCAN single point with band energies, 5 runs (12 atoms, 64 k-points): from 8 s (bands at 266 k-points) to 16 s (bands at 320 k-points) on 16 vCPUs (AMD EPYC), summing to 61 s.", "Our DFT code, r²SCAN single point with band energies (12 atoms, 64 k-points, bands at 1 k-point): 18 s on 4 vCPUs (AMD EPYC).", "BoltzTraP2, band interpolation and Boltzmann transport (12 atoms, 3 bands, 697 irreducible k-points): 12 s on 4 vCPUs (Intel Xeon).", "Together these used 18 vCPU-minutes."]}}